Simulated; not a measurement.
{"material": "R32 Ni₃S₂(10-11) on P4₂/n Hf₃Ge(100)", "family": "joints between two conductors", "design": {"substrate": "Hf3Ge", "film": "Ni3S2", "fit": 1}, "method": "One abrupt interface between two stoichiometric slabs in vacuum, at 0 K, with the film strained to the substrate. Indices are on the axes of each space group's standard setting. Each crystal was relaxed beforehand in r²SCAN+rVV10 in VASP. The learned potential PET-MAD ranked its faces and endings, and with D3 chose the arrangement, and but for magnetic metals and some other magnets set the film's thinning and inner displacements and each slab's far face, which DFT holds as they are. r²SCAN+rVV10 in our DFT code (PAW, 480 eV, dipole correction) relaxed up to 6 Å on each side of the interface, and the same atoms of each slab alone, for up to three pairs of endings. The values are those of the pair with the highest work of separation less the cost of its two cuts, which is the potential's less what the bare slabs gain in DFT.", "check_against_measurements": {"summary": "The works were compared with published values for 30 pairs. The 6 pairs of solid elements, whose values rest on estimated surface energies, were 0.27 J/m² off (root mean square), but the 24 of a metal on a carbide, nitride or boride, mostly measured as liquid drops and then raised by 28% (the median by which the solid metals' calculated surface energies exceed their liquids' measured surface tensions), were 1.3 J/m² too high on average, and their differences hardly beat predicting none (1.15 against 1.26 J/m²). The work functions of 41 faces, nearly all of elements, were 0.31 eV off, and 0.11 eV too low on average. Works between other compounds, and the distance, are unchecked. About a fifth of the library was added after this comparison: most of its magnets, ordered alloys and semimetals, every crystal of over 24 atoms, and those with Pr, Nd or a noble gas.", "properties": {"work of separation": {"bar": "missed, with an error in a change of 1.18 J/m², against a bar of 0.45 and 1.44 for predicting no change", "least_change_taken_as_resolved": "1.45 J/m²"}, "contact potential": {"bar": "missed, with an error in a change of 0.41 eV, against a bar of 0.30 and 0.82 for predicting no change", "least_change_taken_as_resolved": "0.45 eV"}}}, "warnings": ["Only those faces of Hf₃Ge that have small cells were tried, so it may have one of lower energy.", "Nothing tests how far the two crystals would react in time, or whether this interface could be grown. Other faces, endings or oxygen contents can give very different values."], "caution": "Some of these results are doubtful; see the notes after them.", "substrate": {"formula": "Hf3Ge", "space_group": "P4_2/n", "lattice_lengths_A": [10.888, 10.888, 5.394], "face": "(100)", "cells_in_the_ending": 1, "outer_planes_before_relaxing": "Hf₂, Hf at 0.6 Å, HfGe at 1.2 Å, Hf at 1.5 Å", "on_the_relaxed_bare_face": "each element's outermost atom lies at a depth of 0.0 Å for Hf and 0.9 Å for Ge", "bare_work_function_eV": 3.65}, "film": {"formula": "Ni3S2", "space_group": "R32", "lattice_lengths_A": [5.659, 5.659, 7.032], "face": "(10-11)", "cells_in_the_ending": 1, "outer_planes_before_relaxing": "NiS, Ni at 1.0 Å, NiS at 2.0 Å", "on_the_relaxed_bare_face": "each element's outermost atom lies at a depth of 0.0 Å for S and 0.2 Å for Ni", "note": "The lattice lengths are the unstrained crystal's, and the bare levels the strained film's.", "bare_work_function_eV": 4.84}, "fit": "4 cells of Ni₃S₂(10-11) on 1 of Hf₃Ge(100), with [1-210] along [001], in 58.7 Å² and 108 atoms; the film is strained by −4.7% and −4.7% in the plane and +5.2% along its normal", "values": {"work_of_separation_J_per_m2": 3.74, "shortest_distance_across_A": 2.42, "contact_potential_eV": 1.19}, "standard_errors": {}, "definitions": {"work_of_separation_J_per_m2": "The energy to part the interface into two relaxed slabs, with the film still strained.", "shortest_distance_across_A": "The shortest distance between an atom of the substrate and one of the film.", "contact_potential_eV": "The film's work function less the substrate's, on the bare faces that join."}, "search": ["the learned potential PET-MAD, with D3's dispersion, relaxed 96 placings of 3 pairs of endings, and has a work of separation of 3.88 J/m² for this one", "Hf₃Ge ends, before relaxing and in one cell of its face, in Hf₂, Hf at 0.6 Å, HfGe at 1.2 Å, Hf at 1.5 Å", "Ni₃S₂ ends, before relaxing and in one cell of its face, in NiS, Ni at 1.0 Å, NiS at 2.0 Å", "Ni₃S₂ is chiral, and the search may have laid it in either hand"], "other_endings": ["in the same DFT with Hf₃Ge ending in HfGe, Hf₂ at 0.7 Å, Hf at 1.2 Å, HfGe at 1.8 Å, which ranks 0.35 J/m² behind: contact potential +1.13 eV and work of separation 3.33 J/m², with a bare work function of 3.71 eV for Hf₃Ge and Ni–Ge nearest across (its joined cell's furthest atom, of Ni, moved 1.63 Å; less sure, for a rearranged joined cell and the start of a reaction or of mixing)", "in the same DFT with Hf₃Ge ending in HfGe, HfGe at 0.8 Å, Hf₂ at 1.5 Å, Hf at 2.0 Å, which ranks 0.57 J/m² behind: contact potential +0.80 eV and work of separation 3.16 J/m², with a bare work function of 4.03 eV for Hf₃Ge and Ni–Ge nearest across (its joined cell's furthest atom, of Ni, moved 1.82 Å; less sure, for a rearranged joined cell and the start of a reaction or of mixing)"], "bonding": "shortest distance across 2.42 Å (S–Hf, the film's atom first); contacts within 1.17 times their covalent radii and 0.7 Å of both atoms' shortest: S–Hf 17.0 per nm² at 2.42–2.94 Å, Ni–Ge 3.4 per nm² at 2.47–2.48 Å, Ni–Hf 28.9 per nm² at 2.57–3.12 Å", "structure": {"cell_A": [[5.394, 0.0, 0.0], [0.0, 10.888, 0.0], [0.0, 0.0, 40.96]], "symbols": "Ge Hf Hf Ge Hf Hf Hf Hf Ge Hf Hf Ge Hf Hf Hf Hf Ge Hf Hf Ge Hf Hf Hf Hf Ge Hf Hf Ge Hf Hf Hf Hf Ge Hf Hf Ge Hf Hf Hf Hf Ge Hf Hf Ge Hf Hf Hf Hf Ni S Ni S Ni Ni S Ni S Ni Ni S Ni S Ni Ni S Ni S Ni Ni S Ni S Ni Ni S Ni S Ni Ni S Ni S Ni Ni S Ni S Ni Ni S Ni S Ni Ni S Ni S Ni Ni S Ni S Ni Ni S Ni S Ni", "substrate_atoms": 48, "positions_from_the_learned_potential_A": [[1.31, 7.81, 6.54], [3.96, 7.1, 6.73], [3.96, 3.89, 7.25], [1.2, 3.18, 7.28], [2.52, 9.81, 7.95], [5.33, 0.92, 8.23], [1.43, 5.71, 8.28], [5.32, 8.53, 8.92], [4.17, 5.87, 9.11], [2.68, 1.98, 9.25], [0.0, 3.45, 9.99], [3.86, 10.46, 10.18], [2.68, 7.8, 10.34], [1.2, 10.6, 10.81], [2.81, 4.56, 11.18], [0.11, 6.6, 11.47], [1.54, 2.22, 11.92], [4.2, 1.53, 12.07], [4.2, 9.36, 12.66], [1.54, 8.67, 12.81], [0.14, 4.28, 13.26], [2.84, 6.34, 13.53], [1.2, 0.3, 13.89], [2.72, 3.09, 14.34], [3.85, 0.45, 14.58], [0.03, 7.42, 14.72], [2.67, 8.91, 15.45], [4.24, 5.0, 15.59], [5.37, 2.35, 15.83], [1.5, 5.15, 16.28], [5.25, 9.99, 16.64], [2.53, 1.15, 16.9], [1.17, 7.67, 17.38], [3.91, 6.99, 17.51], [3.89, 3.9, 18.1], [1.15, 3.24, 18.23], [2.62, 9.72, 18.69], [5.32, 0.88, 18.99], [1.54, 5.73, 19.38], [0.04, 8.57, 19.83], [4.24, 5.85, 19.99], [2.66, 1.92, 20.05], [0.1, 3.35, 20.93], [3.87, 10.46, 21.0], [2.83, 7.89, 21.35], [1.18, 10.86, 21.97], [2.86, 4.55, 22.07], [0.33, 6.37, 22.12], [2.36, 7.63, 34.22], [4.33, 8.37, 34.42], [0.22, 7.01, 33.29], [4.31, 5.64, 32.18], [4.94, 9.0, 32.15], [2.25, 7.72, 30.12], [4.3, 8.38, 30.12], [0.2, 7.05, 29.04], [4.31, 5.68, 27.95], [4.97, 9.13, 27.97], [2.28, 7.89, 25.98], [4.3, 8.6, 25.96], [0.18, 7.4, 24.72], [4.25, 5.84, 23.97], [2.25, 6.54, 23.82], [5.05, 4.91, 34.22], [1.63, 5.65, 34.42], [2.91, 4.29, 33.29], [1.62, 2.92, 32.18], [2.24, 6.28, 32.15], [4.95, 5.0, 30.12], [1.6, 5.66, 30.12], [2.9, 4.32, 29.04], [1.59, 2.98, 27.97], [2.27, 6.38, 27.97], [5.0, 5.1, 25.91], [1.61, 5.84, 25.9], [2.84, 4.38, 24.88], [1.85, 2.33, 22.68], [5.05, 3.86, 23.55], [2.36, 2.18, 34.22], [4.33, 2.93, 34.42], [0.22, 1.56, 33.29], [4.31, 0.19, 32.18], [4.94, 3.55, 32.15], [2.25, 2.27, 30.12], [4.3, 2.94, 30.12], [0.2, 1.6, 29.04], [4.31, 0.28, 27.97], [4.93, 3.61, 27.89], [2.5, 2.39, 26.11], [4.49, 2.99, 25.59], [0.58, 1.72, 24.44], [4.65, 0.1, 23.73], [4.01, 1.65, 22.28], [5.05, 10.35, 34.22], [1.63, 0.21, 34.42], [2.91, 9.73, 33.29], [1.62, 8.36, 32.18], [2.24, 0.83, 32.15], [4.95, 10.44, 30.12], [1.6, 0.22, 30.12], [2.9, 9.77, 29.04], [1.6, 8.44, 27.99], [2.24, 0.89, 27.97], [5.06, 10.65, 25.88], [1.77, 0.4, 25.81], [2.98, 9.86, 24.62], [1.61, 8.64, 23.45], [4.92, 8.93, 22.63]], "relaxed_positions_A": [[1.31, 7.81, 6.54], [3.96, 7.1, 6.73], [3.96, 3.89, 7.25], [1.2, 3.18, 7.28], [2.52, 9.81, 7.95], [5.33, 0.92, 8.23], [1.43, 5.71, 8.28], [5.32, 8.53, 8.92], [4.17, 5.87, 9.11], [2.68, 1.98, 9.25], [0.0, 3.45, 9.99], [3.86, 10.46, 10.18], [2.68, 7.8, 10.34], [1.2, 10.6, 10.81], [2.81, 4.56, 11.18], [0.11, 6.6, 11.47], [1.54, 2.22, 11.92], [4.2, 1.53, 12.07], [4.2, 9.36, 12.66], [1.54, 8.67, 12.81], [0.14, 4.28, 13.26], [2.84, 6.34, 13.53], [1.2, 0.3, 13.89], [2.72, 3.09, 14.34], [3.85, 0.45, 14.58], [0.03, 7.42, 14.72], [2.67, 8.91, 15.45], [4.24, 5.0, 15.59], [5.37, 2.35, 15.83], [1.5, 5.15, 16.28], [5.25, 9.99, 16.64], [2.53, 1.15, 16.89], [1.17, 7.66, 17.38], [3.91, 6.98, 17.52], [3.9, 3.89, 18.09], [1.16, 3.23, 18.24], [2.6, 9.72, 18.72], [5.33, 0.87, 19.01], [1.54, 5.72, 19.38], [0.04, 8.56, 19.83], [4.24, 5.84, 20.01], [2.68, 1.9, 20.07], [0.1, 3.32, 20.93], [3.87, 10.43, 21.01], [2.82, 7.86, 21.32], [1.16, 10.88, 21.94], [2.84, 4.54, 22.11], [0.33, 6.38, 22.12], [2.35, 7.69, 34.24], [4.33, 8.43, 34.44], [0.21, 7.07, 33.31], [4.31, 5.7, 32.21], [4.94, 9.06, 32.17], [2.25, 7.78, 30.15], [4.3, 8.45, 30.15], [0.2, 7.11, 29.07], [4.31, 5.73, 27.98], [4.95, 9.19, 28.0], [2.27, 7.9, 25.98], [4.3, 8.61, 25.98], [0.18, 7.4, 24.73], [4.26, 5.85, 23.98], [2.26, 6.57, 23.86], [5.05, 4.97, 34.24], [1.63, 5.71, 34.44], [2.91, 4.35, 33.31], [1.61, 2.98, 32.21], [2.24, 6.34, 32.17], [4.95, 5.06, 30.15], [1.6, 5.72, 30.15], [2.9, 4.39, 29.07], [1.59, 3.05, 27.96], [2.26, 6.44, 28.0], [4.98, 5.11, 25.93], [1.6, 5.85, 25.94], [2.83, 4.42, 24.9], [1.85, 2.33, 22.68], [5.02, 3.85, 23.56], [2.35, 2.25, 34.24], [4.33, 2.99, 34.44], [0.21, 1.63, 33.31], [4.31, 0.26, 32.21], [4.94, 3.62, 32.17], [2.25, 2.34, 30.15], [4.3, 3.0, 30.15], [0.2, 1.66, 29.07], [4.29, 0.35, 27.99], [4.94, 3.67, 27.91], [2.39, 2.42, 26.03], [4.43, 3.0, 25.64], [0.47, 1.71, 24.4], [4.56, 0.07, 23.75], [4.01, 1.65, 22.31], [5.05, 10.41, 34.24], [1.63, 0.27, 34.44], [2.91, 9.79, 33.31], [1.61, 8.42, 32.21], [2.24, 0.89, 32.17], [4.95, 10.5, 30.15], [1.6, 0.28, 30.15], [2.9, 9.83, 29.07], [1.6, 8.5, 28.0], [2.22, 0.96, 27.99], [5.0, 10.67, 25.9], [1.69, 0.42, 25.83], [2.93, 9.89, 24.71], [1.64, 8.64, 23.46], [4.98, 8.98, 22.68]], "largest_force_eV_per_A": 0.022}, "notes_on_the_results": {"warnings": ["The joined cell has rearranged, moving an atom of Ni in Ni₃S₂ by 2.4 Å, and another search could end elsewhere.", "The crystals have begun to react or mix, and the values include that. These atoms have lost at least half of their shortest bonds to their own crystal, and are bonded to the other: 1 S of Ni₃S₂ (from Ni to Hf)."]}, "run_times": ["structure search with the learned potential PET-MAD and D3 (108 atoms): 294 s on 16 vCPUs (AMD EPYC).", "r²SCAN+rVV10 relaxation of a slab in our DFT code, 7 runs (48 to 108 atoms): 72 to 1,053 s each on 16 vCPUs (AMD EPYC, Intel Xeon).", "r²SCAN+rVV10 single point of a slab in our DFT code, 7 runs (48 to 108 atoms): 77 to 1,001 s each on 16 vCPUs (AMD EPYC, Intel Xeon)."]}